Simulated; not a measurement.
{"formula": "Sc3Zr3CuTe2", "space_group": "P-62m", "property": "relaxed structure and formation energy", "method": {"name": "r²SCAN", "program": "dft", "known_error": "On compounds other than oxides and halides in our tests, it missed measured formation enthalpies by 0.06 eV per atom and volumes by 1.6% on average. Its competing phases and elements may have used any of our builds. Put on one zero, their energies agreed within 0.13 meV per atom in nine of ten, but about one magnetic run in fifty ended in another state."}, "notes": ["A learned potential took the relaxation's first steps, and DFT finished it. No distortion of lower symmetry was looked for, except any that an order of spins or orbitals brings, so the crystal may be unstable against one.", "The values with spin–orbit coupling rest on a further run, with no atom moved. All the others leave it out.", "The hull is built from a list of measured and predicted phases of these elements, in the same method. Most of those were relaxed by a learned potential and then loosely by DFT, which in a few left the potential's cell as it was.", "In our tests the cohesive energies of 22 transition metals missed by 0.4 eV per atom on average, and a compound carries its elements' errors in proportion.", "The states at the Fermi level are averaged over about 0.1 eV.", "Our list of phases has no other structure of this formula, so none was compared."], "structure": {"cell": {"a": 7.714, "c": 3.842}, "sites": [["Sc", "3f", 0.3982, 0, 0], ["Zr", "3g", 0.7638, 0, 0.5], ["Cu", "1a", 0, 0, 0], ["Te", "2d", "1/3", "2/3", 0.5]], "relaxed_in": "r²SCAN", "before_relaxation": {"source": "a calculated one from the Open Quantum Materials Database", "space_group": "P-62m", "cell": {"a": 7.73, "c": 3.819}, "sites": [["Sc", "3f", 0.3991, 0, 0], ["Zr", "3g", 0.7609, 0, 0.5], ["Cu", "1a", 0, 0, 0], ["Te", "2d", "1/3", "2/3", 0.5]]}}, "values": {"formation_energy_eV_per_atom": -0.63, "energy_above_hull_meV_per_atom": 27, "cohesive_energy_eV_per_atom": 4.81, "band_gap_eV": 0.0, "states_at_fermi_level_per_eV_per_atom": 0.92, "unenhanced_sommerfeld_coefficient_mJ_per_K2_per_mol_of_atoms": 2.16, "density_g_per_cm3": 6.1, "volume_Å3_per_atom": 22.0, "magnetic_order": "none", "formation_energy_with_spin_orbit_eV_per_atom": -0.625, "band_gap_with_spin_orbit_eV": 0.0, "states_at_fermi_level_with_spin_orbit_per_eV_per_atom": 0.92, "dimensions_of_bonding": 3, "is_polar": false, "nearest_neighbours_Å": {"Zr–Cu": 2.65, "Zr–Te": 3.02, "Sc–Te": 3.04}, "neighbours": {"Sc": "4 Te at 3.04 Å, 1 Cu at 3.07 Å and 6 Zr (4 at 3.29 and 2 at 3.41 Å)", "Zr": "2 Cu at 2.65 Å (93° apart), 2 Te at 3.02 Å, 2 Zr at 3.16 Å and 6 Sc (4 at 3.29 and 2 at 3.41 Å)", "Cu": "6 Zr at 2.65 Å and 3 Sc at 3.07 Å", "Te": "3 Zr at 3.02 Å and 6 Sc at 3.04 Å"}, "shortest_distances_of_other_pairs_Å": {"Sc–Sc": 3.84, "Cu–Cu": 3.84}, "lowest_mixture_of_other_formulas": [{"formula": "ScTe", "space_group": "P6_3/mmc", "share_of_atoms": 0.333, "formation_energy_eV_per_atom": -1.342, "structure_is_from": "the Materials Project"}, {"formula": "ScZr8", "space_group": "P6/mmm", "share_of_atoms": 0.25, "formation_energy_eV_per_atom": -0.02, "structure_is_by_analogy": true}, {"formula": "Sc5Cu2Te2", "space_group": "Pnma", "share_of_atoms": 0.25, "formation_energy_eV_per_atom": -0.734, "structure_is_by_analogy": true}, {"formula": "Zr2Cu", "space_group": "I4/mmm", "share_of_atoms": 0.167, "formation_energy_eV_per_atom": -0.128, "structure_is_from": "the Materials Project"}], "energy_above_that_mixture_meV_per_atom": 27}, "notes_on_the_results": {"notes": ["Through its 4 Te, Sc shares edges with 6 Sc, and corners with 8 Sc (Sc–Te–Sc 134°). That count leaves out Zr and Cu.", "The formation energy is relative to hcp Sc (ferromagnetic in r²SCAN, unlike the real metal; the moments lower that metal by about 40 meV per Sc atom), ω-Zr (lower in r²SCAN than its usual form), fcc Cu and trigonal Te.", "No lower state came from starting with parallel or opposed spins."]}, "run_times": {"relaxation_and_ground_state": ["The learned potential PET-MAD, first guess at the structure, which DFT may not use (9 atoms): 14 s on 4 vCPUs (AMD EPYC).", "r²SCAN single point, 15 runs (9 atoms): from 13 s (324 k-points, light settings) to 72 s (637 k-points, spin-polarised) on 4 vCPUs, summing to 7.3 min.", "r²SCAN single point, 6 runs (18 atoms, spin-polarised, light settings): from 35 s (162 k-points) to 1.9 min (180 k-points) on 16 vCPUs, summing to 5.1 min.", "r²SCAN relaxation (9 atoms, 250 k-points, 5 steps): 45 s on 4 vCPUs (Intel Xeon).", "r²SCAN single point with band energies (9 atoms, 250 k-points, bands at 128 k-points): 15 s on 16 vCPUs (AMD EPYC).", "r²SCAN single point with density of states (9 atoms, 128 k-points, 1,024-point k-mesh for the density of states): 22 s on 4 vCPUs (AMD EPYC).", "r²SCAN+SOC single point with density of states (9 atoms, 128 k-points, 1,024-point k-mesh for the density of states): 75 s on 16 vCPUs (Intel Xeon).", "Together these used 2.3 vCPU-hours."]}}